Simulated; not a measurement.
{"formula": "RbNp3O9", "space_group": "Pm", "property": "effective masses", "method": {"name": "r²SCAN without spin–orbit coupling or phonons, as the bare bands' conductivity masses, averaged over each edge's carriers at 300 K", "program": "The DFT code and BoltzTraP2 26.3.1"}, "notes": ["A carrier's mass is the harmonic mean over directions.", "The distance to the next band is the least at one k-point, among the states within 0.1 eV of the edge.", "A density-of-states mass is that of one band with both spins which would hold as many carriers.", "The moments are held in their order, which a real crystal may have lost at 300 K. Another order, even of nearly the same energy, can halve or double a heavy mass.", "Values are capped at 50 mₑ. A heavier mass is only rough, and the interpolation's noise can make it far too light.", "In reality an actinide's 5f bands are much changed by spin–orbit coupling and by correlation, which are left out, so the figures for any edge that is made of them are only a rough guide.", "Coordinates of k are in the reciprocal axes of the conventional cell.", "The remaining notes are on the crystal's structure and ground state.", "A partly filled 5f shell has several states in r²SCAN, and a calculation can end in one that is up to 0.1 eV per atom above the lowest, with another gap and another ranking of the magnetic orders. An order of the 5f electrons can distort a crystal far more here than it really does: in our tests it strained a cubic one by 3.5%.", "The ground state's moments on neptunium are the spins alone, without the orbital moments that spin–orbit coupling brings. The real moments on neptunium, and their order, may be quite different, or they may vanish.", "r²SCAN puts the filled 5f levels of neptunium too high and the empty ones too low, so the real gap may be much wider than r²SCAN's, as it was by 1.5 to 2 eV in our tests of three dioxides.", "With spin–orbit coupling a gap in r²SCAN is usually too narrow, so it needn't be nearer the real one than the gap without.", "r²SCAN can choose the wrong magnetic order, or give one to a crystal that really has none."], "caution": "Some of these results are doubtful; see the notes after them.", "structure": {"cell": {"a": 7.915, "b": 4.148, "c": 7.995, "beta": 118.68}, "sites": [["Rb", "1a", 0, 0, 0], ["Np", "1b", 0.0324, 0.5, 0.5747], ["Np", "1b", 0.5317, 0.5, 0.5735], ["Np", "1b", 0.533, 0.5, 0.0742], ["O", "1a", 0.0312, 0, 0.5804], ["O", "1a", 0.5321, 0, 0.0733], ["O", "1a", 0.5383, 0, 0.5826], ["O", "1b", 0.2277, 0.5, 0.8459], ["O", "1b", 0.2447, 0.5, 0.484], ["O", "1b", 0.4352, 0.5, 0.2502], ["O", "1b", 0.6332, 0.5, 0.8989], ["O", "1b", 0.824, 0.5, 0.6737], ["O", "1b", 0.8339, 0.5, 0.3069]], "relaxed_in": "r²SCAN", "starting_structure": "a calculated one from the Alexandria database"}, "values": {"electron_mass_mₑ": 1.9, "electron_masses_by_direction_mₑ": {"along b": 0.98, "along [101]": 1.7, "along [10−1]": "over 50"}, "electron_density_of_states_mass_mₑ": 2.4, "effective_density_of_conduction_states_at_300_K_per_cm3": 9.4e+19, "conduction_bottom_at": "zone-boundary point k = (0, 0.5, 0)", "distance_to_the_next_conduction_band_of_its_spin_eV": 0.03, "distance_to_the_conduction_bottom_of_the_other_spin_eV": 0.11, "hole_mass_mₑ": 4.0, "hole_masses_by_direction_mₑ": {"along b": 1.4, "at 7° from [101]": 23, "at 6° from [10−1]": "over 50"}, "hole_density_of_states_mass_mₑ": 3.7, "effective_density_of_valence_states_at_300_K_per_cm3": 1.8e+20, "valence_top_at": "zone-boundary point k = (0.5, 0, 0)", "distance_to_the_next_valence_band_of_its_spin_eV": 0.7, "distance_to_the_valence_top_of_the_other_spin_eV": 1.3}, "ground_state": {"method": "r²SCAN", "program": "dft", "energy_above_hull_meV_per_atom": 35, "magnetic_order": "ferrimagnetic"}, "notes_on_the_results": {"notes": ["Spin–orbit coupling, which is left out, takes much of r²SCAN's gap, so the real masses may be far from these, and even several times lighter.", "Electrons, whose edge lies at the zone-boundary point k = (0, 0.5, 0): 0.98 mₑ along b, 1.73 along [101] and 210 along [10−1], with a harmonic mean of 1.87. Their density-of-states mass, that of one band with both spins which would hold as many carriers as all their valleys do, is 2.41 mₑ. At the edge's own wavevector, the next band of its spin lies 0.04 eV higher. Among the states within 0.1 eV of the edge, that vertical distance falls to about 0.03 eV. The other spin's edge lies about 0.11 eV higher.", "Holes, whose edge lies at the zone-boundary point k = (0.5, 0, 0): 1.43 mₑ along b, 23.3 at 7° from [101] and 70 at 6° from [10−1], with a harmonic mean of 3.96. Their density-of-states mass, that of one band with both spins which would hold as many carriers as all their valleys do, is 3.69 mₑ. At the edge's own wavevector, the next band of its spin lies 0.79 eV lower. Among the states within 0.1 eV of the edge, that vertical distance falls to about 0.70 eV. The other spin's edge lies about 1.30 eV lower.", "HSE06 puts the valence top at Γ, so the holes' masses may differ from these.", "The gap of these bands, 0.21 eV, is well under HSE06's, 1.96, so their edges may be other states than the real ones, or have other shapes.", "The remaining notes are on the crystal's structure and ground state.", "The crystal's relaxation began in space group P6/mmm with 13 atoms in the primitive cell, and didn't keep that symmetry.", "Against the structure on which the magnetic orders were first compared, the lowest one's relaxation strains the crystal by up to 2.0% and shifts atoms by up to 0.49 Å."], "on_the_method": {"known_error": "We have no test on magnets or on bands as narrow as its holes', whose masses depend strongly on the functional, and whose real carriers often hop as small polarons."}}, "run_times": {"this_property": ["r²SCAN single point with band energies, 5 runs (13 atoms, 168 k-points, spin-polarised): from 63 s to 2.3 min (both of those: bands at 320 k-points) on 16 vCPUs, summing to 8.4 min.", "BoltzTraP2, band interpolation and Boltzmann transport (13 atoms, 13 bands, 567 irreducible k-points): 5 s on 4 vCPUs (AMD EPYC).", "Together these used 2.2 vCPU-hours."]}}